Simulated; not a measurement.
{"formula": "Pd2Au3In2", "space_group": "C2/m", "property": "Mössbauer parameters", "of": {"nucleus": "197Au"}, "method": {"name": "r²SCAN", "program": "dft", "known_error": "Those of linear gold(I) were 11 to 38% too small, and those of square-planar gold(III) up to 1.9 mm/s off, most of all where the measured one is near zero."}, "notes": ["Spin–orbit coupling is left out, which can move the gradients at and beside Au and In. In our tests it moved some heavy elements' by next to nothing, and Bi's in Bi₂Se₃ by over half."], "structure": {"cell": {"a": 9.021, "b": 4.144, "c": 6.71, "beta": 100.28}, "sites": [["Pd", "4i", 0.4161, 0, 0.2596], ["Au", "2a", 0, 0, 0], ["Au", "4i", 0.1355, 0, 0.4339], ["In", "4i", 0.2915, 0, 0.8335]], "relaxed_in": "r²SCAN", "starting_structure": "a calculated one from the Alexandria database"}, "values": {"sites": {"Au1": {"isomer_shift_mm_per_s": null, "quadrupole_splitting_mm_per_s": 1.89, "Vzz_1e21_V_per_m2": 17.5, "asymmetry": 0.34, "Vzz_axis": "at 48° to its shortest bond (to In)"}, "Au2": {"isomer_shift_mm_per_s": null, "quadrupole_splitting_mm_per_s": -0.73, "Vzz_1e21_V_per_m2": -6.82, "asymmetry": 0.29, "Vzz_axis": "along its bonds to Au and Pd"}}}, "ground_state": {"method": "r²SCAN", "program": "dft", "energy_above_hull_meV_per_atom": 38, "magnetic_order": "none"}, "notes_on_the_results": {"notes": ["The parameters are for atoms at rest. Velocities are for the γ ray of 77.3 keV. The splitting has the sign of eQVzz, for the ground level's tabulated quadrupole moment Q of +547 mb (Stone, IAEA, INDC(NDS)-0833, 2021). A site's number counts its element's sites in the structure's order.", "At Au1 the isomer shift comes out as +1.04 mm/s.", "At Au2 the isomer shift comes out as +0.52 mm/s.", "By Löwdin's projections in the DFT code, Au1's d orbitals hold 9.68 electrons, and dxy + dx²−y² − (dxz + dyz)/2 − dz² is +0.02, with z along the axis of Vzz; Au2's d orbitals hold 9.71 electrons, and dxy + dx²−y² − (dxz + dyz)/2 − dz² is −0.01, with z along the axis of Vzz. These counts move charge from anions to cations, so they compare only between sites with like neighbours, and to about 0.03 electron. A positive imbalance makes Vzz more positive, but uneven p orbitals, which aren't counted, often outweigh it.", "The isomer shift is against a source in Pt, from the density at the nucleus by a straight line that is fitted to the measured shifts of 12 sites. It misses those by nearly a fifth of their range, so the shift isn't given as a value.", "The remaining notes are on the crystal's structure and ground state.", "Another structure of this formula, one from Alexandria in space group C2/m too but with its atoms arranged differently, lies 21 meV per atom below the crystal."]}, "run_times": {"this_property": ["r²SCAN single point with electric field gradients (7 atoms, 3,240 k-points): 84 s on 16 vCPUs (Intel Xeon).", "r²SCAN single point with electric field gradients on a coarser k-mesh as a check (7 atoms, 1,600 k-points): 62 s on 4 vCPUs (Intel Xeon).", "r²SCAN single point (7 atoms, 784 k-points): 27 s on 16 vCPUs (Intel Xeon).", "Together these used 34 vCPU-minutes."]}}